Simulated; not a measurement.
{"what": "Decomposition of cyclo[CH(CH3)CH2CH2CH2CH2CH2] in the gas", "formula": "C7H14", "about": "The first step by which one uncharged molecule falls into two, in the gas, which competes with atomic layer deposition. Routes of several steps, chains of radicals, reactions between molecules and those on surfaces weren't searched, and any of them can be far faster. The molecule is a precursor, a co-reactant or a possible by-product of a cycle that deposits a conductor, and may never have been made. Formulas show which atoms are joined, and no multiple bonds.", "method": {"program": "The DFT code, in Gaussian basis sets, with all electrons and scalar relativity (X2C), but for the values that are marked as in plane waves.", "search": "The learned potential OrbMol-v2 searched each species' shapes, conformers and spins. It also ranked the breaking of every bond outside a ring, and the usual eliminations, in which an atom or group moves through a ring of up to six to another that then leaves. It sought the saddles of up to six with low products. DFT followed the loss of each ligand from a metal, and what the potential found likeliest of the rest. Retro-ene steps, those that break two bonds of a ring, and most within one alkyl group weren't searched.", "structures": "The lowest few forms of each low spin, and the saddles, were relaxed in PBE0-D3(BJ), which also gave the harmonic vibrations. That used x2c-TZVPPall on C and H, and the energies' basis on other atoms.", "energies": "Single points on those structures, each with a search for lower electronic states, in x2c-TZVPPall (quadruple zeta from K on) with added diffuse functions, and with no counterpoise correction. Open shells are unrestricted, and so is a singlet where that lowers it. Each species has the spin that is lowest in ωB97M-V, which is the main method, and a saddle has the molecule's. ωB97M(2) is a double hybrid, which can fail badly for a partly filled d shell.", "CCSD(T)": "On restricted Hartree–Fock orbitals, in x2c-TZVPPall, plus MP2's change on going to x2c-QZVPPall with added diffuse functions. Hf to Hg instead have cc-pwCVTZ-PP and cc-pwCVQZ-PP, with core potentials. The valence is correlated, with any shells just under it. It isn't extrapolated to a complete basis.", "plane_waves": "Four functionals that are used on metals' surfaces are shown for comparison, and enter no rate. They are PAW single points on the same structures and spins, with 10 Å or more between periodic images, and cutoffs centred on 510 or 570 eV. RPBE has no dispersion, and optB88-vdW is close kin to rev-vdW-DF2, so their agreement shows little.", "thermal_terms": "An ideal gas of rigid rotors with unscaled harmonic vibrations, in one conformer. The entropy of modes under about 100 cm⁻¹ is damped by Grimme's formula. All the methods share these terms, and the spin–orbit shift.", "charges_and_bond_orders": "Intrinsic charges come from the DFT code's own form of intrinsic atomic orbitals, and bond orders are Wiberg–Mayer indices in similar orbitals.", "rates": "A channel with a saddle has transition-state theory's rate, with no tunnelling. One without is a rough ceiling, as no path was calculated: the equilibrium constant, times the rate at which its products would rejoin at every collision of hard spheres 5 Å across. That ceiling and kT/h cap every channel. A barrier to rejoining, a change of spin or the need to line up can make the real rate lower by powers of ten. Each is then slowed to 100 Pa of N2 by Lindemann and Hinshelwood's formula, with strong collisions and harmonic states. They're forward rates alone, and an error of 10 kJ/mol changes one 8-fold at 300 °C. The shared entropies' error can be tenfold too, and isn't in the spread."}, "check_against_measurements": "On 36 measured main-group bond enthalpies (nearly all to H, halogens or alkyls, and none of them to Ga or In), ωB97M-V is off by a mean of 10 kJ/mol (3.1%), and passes the marks that were set beforehand. Against 5 measured rates of silanes' and aluminium alkyls' eliminations at high pressure, the rates were off by a mean factor of 18.1 in ωB97M-V, 19.8 in PBE0-D3(BJ) and 86.0 in r²SCAN-D4. As free-energy barriers, in ωB97M-V, 8 differences between them of over 0.2 eV (0.68 on average) were 29% off, and 100% had the right sign. So ωB97M-V missed our pass mark (tenfold, with differences under 50% off and 85% right in sign). No transition metal's rate was checked, nor the slowing at low pressure.", "searched": {"starts_of_the_molecule": 16, "channels_ranked_by_the_learned_potential": 10, "saddles_sought": 4, "saddles_that_it_found": 4}, "doubts": ["A molecule with a ring or a multiple bond often falls apart fastest by a shift of hydrogen, a retro-ene step or its ring's opening, which the total lacks.", "Some of these results are doubtful; see the notes after them."], "channels": [{"reaction": "cyclo[CH(CH3)CH2CH2CH2CH2CH2] → cyclo[CH2CH2CH2CH2CH2CH] + CH3", "how": "a covalent bond breaks", "products_less_the_molecule": {"enthalpy_at_298_K_kJ_per_mol": {"ωB97M-V": 373.7, "PBE0-D3(BJ)": 359.3, "r²SCAN-D4": 333.4, "ωB97M(2)": 379.7, "CCSD(T)": 371.3}, "agreement": "They agree on its sign, and span 46 kJ/mol, or 12% of ωB97M-V's.", "the_same_in_plane_waves": {"rev-vdW-DF2": 362.0, "r²SCAN+rVV10": 335.3, "optB88-vdW": 354.1, "RPBE": 320.9}, "PBE0-D3(BJ)_entropy_at_298_K_and_1_bar_J_per_mol_K": 178}, "ceiling_on_the_forward_rate_at_300_°C": {"log10_per_s_in_100_Pa_of_N2": {"ωB97M-V": -14.6, "PBE0-D3(BJ)": -13.3, "r²SCAN-D4": -11.0, "ωB97M(2)": -15.2, "CCSD(T)": -14.4}, "in_ωB97M-V": {"at_high_pressure": {"log10_per_s": -14.6, "Arrhenius_energy_kJ_per_mol": 375, "log10_of_the_prefactor_per_s": 19.5}, "log10_of_the_share_of_10_Pa_of_this_reactant_that_this_step_alone_would_split_at_equilibrium": -10.3}}}, {"reaction": "cyclo[CH(CH3)CH2CH2CH2CH2CH2] → cyclo[C(CH3)CH2CH2CH2CH2CH2] + H", "how": "a covalent bond breaks", "products_less_the_molecule": {"enthalpy_at_298_K_kJ_per_mol": {"ωB97M-V": 403.9, "PBE0-D3(BJ)": 384.0, "r²SCAN-D4": 377.8, "ωB97M(2)": 408.6, "CCSD(T)": 407.3}, "agreement": "They agree on its sign, and span 31 kJ/mol, or 8% of ωB97M-V's.", "the_same_in_plane_waves": {"rev-vdW-DF2": 394.2, "r²SCAN+rVV10": 378.3, "optB88-vdW": 391.2, "RPBE": 366.3}, "PBE0-D3(BJ)_entropy_at_298_K_and_1_bar_J_per_mol_K": 130}, "ceiling_on_the_forward_rate_at_300_°C": {"log10_per_s_in_100_Pa_of_N2": {"ωB97M-V": -19.4, "PBE0-D3(BJ)": -17.6, "r²SCAN-D4": -17.0, "ωB97M(2)": -19.8, "CCSD(T)": -19.7}, "in_ωB97M-V": {"at_high_pressure": {"log10_per_s": -19.4, "Arrhenius_energy_kJ_per_mol": 405, "log10_of_the_prefactor_per_s": 17.5}, "log10_of_the_share_of_10_Pa_of_this_reactant_that_this_step_alone_would_split_at_equilibrium": -13.0}}}, {"reaction": "cyclo[CH(CH3)CH2CH2CH2CH2CH2] → cyclo[C(CH3)CH2CH2CH2CH2CH] + H2", "how": "an elimination", "products_less_the_molecule": {"enthalpy_at_298_K_kJ_per_mol": {"ωB97M-V": 117.0, "PBE0-D3(BJ)": 123.4, "r²SCAN-D4": 113.2, "ωB97M(2)": 118.3, "CCSD(T)": 114.1}, "agreement": "They agree on its sign, and span 10 kJ/mol, or 9% of ωB97M-V's.", "the_same_in_plane_waves": {"rev-vdW-DF2": 100.5, "r²SCAN+rVV10": 114.7, "optB88-vdW": 97.8, "RPBE": 87.2}, "PBE0-D3(BJ)_entropy_at_298_K_and_1_bar_J_per_mol_K": 135}, "saddle": "The learned potential found a saddle, but neither PBE0-D3(BJ) nor ωB97M-V gave one from it that joins these. It has no rate."}, {"reaction": "cyclo[CH(CH3)CH2CH2CH2CH2CH2] → cyclo[CH(CH3)CH2CH2CHCHCH2] + H2", "how": "an elimination", "products_less_the_molecule": {"enthalpy_at_298_K_kJ_per_mol": {"ωB97M-V": 123.1, "PBE0-D3(BJ)": 132.0, "r²SCAN-D4": 121.5, "ωB97M(2)": 124.4, "CCSD(T)": 119.4}, "agreement": "They agree on its sign, and span 13 kJ/mol, or 10% of ωB97M-V's.", "the_same_in_plane_waves": {"rev-vdW-DF2": 108.0, "r²SCAN+rVV10": 122.8, "optB88-vdW": 105.1, "RPBE": 97.3}, "PBE0-D3(BJ)_entropy_at_298_K_and_1_bar_J_per_mol_K": 133}, "saddle": "The learned potential found a saddle, but its DFT run failed. It has no rate."}, {"reaction": "cyclo[CH(CH3)CH2CH2CH2CH2CH2] → cyclo[CH(CH3)CH2CH2CH2CHCH] + H2", "how": "an elimination", "products_less_the_molecule": {"enthalpy_at_298_K_kJ_per_mol": {"ωB97M-V": 125.6, "PBE0-D3(BJ)": 134.5, "r²SCAN-D4": 124.2, "ωB97M(2)": 126.5, "CCSD(T)": 121.5}, "agreement": "They agree on its sign, and span 13 kJ/mol, or 10% of ωB97M-V's.", "the_same_in_plane_waves": {"rev-vdW-DF2": 110.5, "r²SCAN+rVV10": 125.5, "optB88-vdW": 107.4, "RPBE": 99.3}, "PBE0-D3(BJ)_entropy_at_298_K_and_1_bar_J_per_mol_K": 132}, "saddle": "The learned potential found a saddle, but neither PBE0-D3(BJ) nor ωB97M-V gave one from it that joins these. It has no rate."}], "these_channels_together": {"conditions": "10 Pa of the vapour in 100 Pa of N2. In ωB97M-V at 300 °C the fastest is cyclo[CH(CH3)CH2CH2CH2CH2CH2] → cyclo[CH2CH2CH2CH2CH2CH] + CH3, which has only a ceiling. It's for single molecules, with no oligomer counted.", "fastest_of_them_at_300_°C": "the same in every method", "log10_of_the_ceiling_on_the_forward_rate_per_s": {"100 °C": {"ωB97M-V": -32.9, "PBE0-D3(BJ)": -30.9, "r²SCAN-D4": -27.3, "ωB97M(2)": -33.8, "CCSD(T)": -32.6}, "200 °C": {"ωB97M-V": -21.9, "PBE0-D3(BJ)": -20.3, "r²SCAN-D4": -17.4, "ωB97M(2)": -22.5, "CCSD(T)": -21.6}, "300 °C": {"ωB97M-V": -14.6, "PBE0-D3(BJ)": -13.3, "r²SCAN-D4": -11.0, "ωB97M(2)": -15.2, "CCSD(T)": -14.4}, "400 °C": {"ωB97M-V": -9.6, "PBE0-D3(BJ)": -8.5, "r²SCAN-D4": -6.4, "ωB97M(2)": -10.0, "CCSD(T)": -9.4}}, "spread_across_methods_in_powers_of_ten": {"100 °C": 6.5, "200 °C": 5.1, "300 °C": 4.2, "400 °C": 3.6}, "°C_at_which_the_ceiling_on_the_forward_rate_reaches_0.01_per_s": {"ωB97M-V": 640, "PBE0-D3(BJ)": 605, "r²SCAN-D4": 540, "ωB97M(2)": 655, "CCSD(T)": 630}, "°C_at_which_cyclo[CH(CH3)CH2CH2CH2CH2CH2] → cyclo[CH2CH2CH2CH2CH2CH] + CH3_alone_would_split_1%_of_10_Pa_of_its_reactant_at_equilibrium": {"ωB97M-V": "over 800", "PBE0-D3(BJ)": 795, "r²SCAN-D4": 720, "ωB97M(2)": "over 800", "CCSD(T)": "over 800"}}, "species": [{"species": "cyclo[CH(CH3)CH2CH2CH2CH2CH2]", "spin_in_ωB97M-V": "singlet", "in_PBE0-D3(BJ)": {"bond_lengths_Å": {"C–H": [1.09, 1.1], "C–C": [1.52]}, "dipole_moment_D": 0.13, "highest_filled_level_eV": -8.2, "orbital_gap_eV": 8.07, "zero_point_energy_kJ_per_mol": 520.7, "entropy_at_298_K_J_per_mol_K": 340, "atoms_Å": "C 0.000 0.000 0.000; H 0.477 -0.355 -0.917; H -1.082 -0.028 -0.157; H 0.287 1.044 0.146; C 0.389 -0.854 1.194; H 1.480 -0.799 1.316; C 0.023 -2.318 0.977; H -1.058 -2.385 0.797; H 0.511 -2.693 0.072; C 0.388 -3.184 2.174; H 0.085 -4.220 1.998; H 1.478 -3.194 2.292; C -0.247 -2.656 3.452; H 0.055 -3.265 4.308; H -1.338 -2.745 3.375; C 0.118 -1.196 3.684; H -0.375 -0.818 4.582; H 1.197 -1.121 3.866; C -0.245 -0.338 2.481; H 0.051 0.701 2.650; H -1.336 -0.333 2.355"}}, {"species": "CH3", "spin_in_ωB97M-V": "doublet", "in_PBE0-D3(BJ)": {"bond_lengths_Å": {"C–H": [1.08]}, "atoms_Å": "C 0.000 0.000 0.000; H 0.208 0.568 0.894; H -0.318 -1.029 0.076; H 0.110 0.460 -0.970"}}, {"species": "cyclo[CH2CH2CH2CH2CH2CH]", "spin_in_ωB97M-V": "doublet", "in_PBE0-D3(BJ)": {"bond_lengths_Å": {"C–H": [1.08, 1.09, 1.1], "C–C": [1.49, 1.52, 1.53]}, "atoms_Å": "C 0.000 0.000 0.000; H 0.078 0.396 -1.005; C 1.191 -0.607 0.645; H 2.113 -0.187 0.235; H 1.225 -1.687 0.414; C 1.158 -0.454 2.166; H 1.972 -1.027 2.617; H 1.330 0.597 2.422; C -0.184 -0.890 2.735; H -0.333 -1.958 2.536; H -0.190 -0.772 3.821; C -1.326 -0.099 2.114; H -1.208 0.960 2.369; H -2.286 -0.419 2.528; C -1.339 -0.246 0.592; H -1.664 -1.275 0.354; H -2.089 0.412 0.147"}}, {"species": "cyclo[C(CH3)CH2CH2CH2CH2CH2]", "spin_in_ωB97M-V": "doublet", "in_PBE0-D3(BJ)": {"bond_lengths_Å": {"C–H": [1.09, 1.1, 1.11], "C–C": [1.48, 1.49, 1.52, 1.53]}, "atoms_Å": "C 0.000 0.000 0.000; H -0.742 0.034 0.802; H 0.648 0.882 0.136; H -0.515 0.138 -0.954; C 0.780 -1.261 0.026; C 1.556 -1.654 -1.182; H 2.495 -1.071 -1.215; H 1.009 -1.378 -2.089; C 1.914 -3.137 -1.203; H 2.592 -3.345 -2.035; H 1.006 -3.723 -1.381; C 2.534 -3.574 0.116; H 2.781 -4.638 0.084; H 3.477 -3.037 0.270; C 1.593 -3.285 1.275; H 2.040 -3.599 2.221; H 0.678 -3.873 1.146; C 1.229 -1.805 1.337; H 2.121 -1.243 1.676; H 0.466 -1.628 2.101"}}, {"species": "H", "spin_in_ωB97M-V": "doublet"}, {"species": "cyclo[C(CH3)CH2CH2CH2CH2CH]", "spin_in_ωB97M-V": "singlet", "in_PBE0-D3(BJ)": {"bond_lengths_Å": {"C–H": [1.09, 1.1], "C–C": [1.33, 1.49, 1.5, 1.52]}, "atoms_Å": "C 0.000 0.000 0.000; H 0.870 0.663 -0.052; H -0.304 -0.081 1.044; H -0.802 0.497 -0.555; C 0.312 -1.336 -0.591; C 0.188 -2.467 0.102; H -0.177 -2.414 1.124; C 0.527 -3.824 -0.430; H 1.071 -4.389 0.333; H -0.397 -4.389 -0.609; C 1.345 -3.748 -1.711; H 2.374 -3.464 -1.466; H 1.393 -4.729 -2.190; C 0.756 -2.713 -2.655; H -0.279 -2.986 -2.884; H 1.296 -2.700 -3.605; C 0.781 -1.332 -2.018; H 1.796 -0.915 -2.055; H 0.162 -0.637 -2.595"}}, {"species": "H2", "spin_in_ωB97M-V": "singlet", "in_PBE0-D3(BJ)": {"bond_lengths_Å": {"H–H": [0.74]}, "atoms_Å": "H 0.000 0.000 0.000; H -0.017 0.678 -0.309"}}, {"species": "cyclo[CH(CH3)CH2CH2CHCHCH2]", "spin_in_ωB97M-V": "singlet", "in_PBE0-D3(BJ)": {"bond_lengths_Å": {"C–H": [1.09, 1.1], "C–C": [1.33, 1.5, 1.52]}, "atoms_Å": "C 0.000 0.000 0.000; H -0.436 -0.561 0.829; H 0.405 -0.719 -0.716; H -0.810 0.542 -0.497; C 1.069 0.962 0.485; H 1.845 0.387 1.006; C 1.738 1.686 -0.678; H 0.968 2.060 -1.368; H 2.332 0.977 -1.264; C 2.603 2.821 -0.231; H 3.299 3.232 -0.957; C 2.562 3.332 0.994; H 3.238 4.140 1.257; C 1.617 2.855 2.050; H 1.186 3.714 2.573; H 2.175 2.299 2.814; C 0.513 1.981 1.471; H -0.213 2.613 0.947; H -0.031 1.475 2.273"}}, {"species": "cyclo[CH(CH3)CH2CH2CH2CHCH]", "spin_in_ωB97M-V": "singlet", "in_PBE0-D3(BJ)": {"bond_lengths_Å": {"C–H": [1.09, 1.1], "C–C": [1.33, 1.5, 1.52]}, "atoms_Å": "C 0.000 0.000 0.000; H 0.376 -0.365 -0.959; H 0.024 -0.832 0.707; H -1.042 0.296 -0.137; C 0.840 1.171 0.493; H 0.429 1.485 1.464; C 2.266 0.756 0.710; H 2.426 -0.217 1.168; C 3.316 1.492 0.363; H 4.316 1.100 0.527; C 3.205 2.855 -0.243; H 3.500 2.808 -1.299; H 3.928 3.527 0.231; C 1.796 3.416 -0.115; H 1.634 3.750 0.915; H 1.678 4.295 -0.753; C 0.763 2.356 -0.461; H -0.246 2.777 -0.450; H 0.943 1.996 -1.481"}}], "relaxed_again_in_plane_waves": {"method": "From the same search, relaxed in rev-vdW-DF2 with the spin held, and with vibrations by finite differences. Its entropy is harmonic, at 1 bar, with softer modes raised to 50 cm⁻¹.", "species": [{"species": "cyclo[CH(CH3)CH2CH2CH2CH2CH2]", "in_rev-vdW-DF2": {"spin": "singlet", "entropy_at_298_K_J_per_mol_K": 343, "wavenumbers_cm⁻¹_(imaginary_as_negative)": "151 218 240 302 324 398 431 439 530 759 770 832 838 860 894 951 954 960 1020 1044 1068 1082 1089 1149 1190 1236 1248 1251 1292 1294 1321 1326 1329 1332 1348 1364 1427 1432 1434 1439 1447 1449 1452 2876 2896 2903 2907 2912 2917 2930 2950 2953 2962 2963 2966 2993 3001"}}]}, "notes_on_the_results": {"doubts": ["The total lacks cyclo[CH(CH3)CH2CH2CH2CH2CH2] → cyclo[C(CH3)CH2CH2CH2CH2CH] + H2, which has no rate but may be faster.", "The total lacks cyclo[CH(CH3)CH2CH2CH2CH2CH2] → cyclo[CH(CH3)CH2CH2CHCHCH2] + H2, which has no rate but may be faster.", "The total lacks cyclo[CH(CH3)CH2CH2CH2CH2CH2] → cyclo[CH(CH3)CH2CH2CH2CHCH] + H2, which has no rate but may be faster."]}, "run_times": ["search over shapes, conformers and spins, with the learned potential OrbMol-v2, 8 runs (2 to 21 atoms): 13 to 36 s each on 4 vCPUs (AMD EPYC, Intel Xeon).", "rev-vdW-DF2 relaxations and vibrations in plane waves, in the DFT code (21 atoms): 1,062 s on 8 vCPUs (AMD EPYC).", "single points in four functionals in plane waves, in the DFT code, 10 runs (1 to 21 atoms): 44 to 181 s each on 8 vCPUs (AMD EPYC).", "PBE0-D3(BJ) relaxations and vibrations, in the DFT code, 6 runs (17 to 21 atoms): 51 to 104 s each on 8 vCPUs (AMD EPYC).", "single points in four functionals, with PBE0's charges and bond orders, in the DFT code, 6 runs (17 to 21 atoms): 52 to 75 s each on 8 vCPUs (AMD EPYC).", "survey of the ways to fall apart, with the learned potential OrbMol-v2 (21 atoms): 37 s on 4 vCPUs (AMD EPYC).", "CCSD(T) in a triple-zeta basis, and MP2 in a quadruple-zeta one, in the DFT code, 5 runs (17 to 21 atoms): 162 to 305 s each on 16 vCPUs (AMD EPYC).", "PBE0-D3(BJ) relaxations and vibrations, in the DFT code, 3 runs (1 to 4 atoms): 3 to 8 s each on 4 vCPUs (AMD EPYC).", "single points in four functionals, with PBE0's charges and bond orders, in the DFT code, 3 runs (1 to 4 atoms): 4 to 8 s each on 4 vCPUs (AMD EPYC).", "CCSD(T) in a triple-zeta basis, and MP2 in a quadruple-zeta one, in the DFT code, 3 runs (1 to 4 atoms): 2 to 4 s each on 4 vCPUs (AMD EPYC).", "CCSD(T) in a triple-zeta basis, and MP2 in a quadruple-zeta one, in the DFT code, in which at least one calculation stopped for want of memory (20 atoms): 145 s on 16 vCPUs (AMD EPYC).", "CCSD(T) in a triple-zeta basis, and MP2 in a quadruple-zeta one, in the DFT code (20 atoms): 496 s on 32 vCPUs (AMD EPYC).", "search for a saddle point, with the learned potential OrbMol-v2, 4 runs (21 atoms): 165 to 287 s each on 4 vCPUs (AMD EPYC, Intel Xeon).", "PBE0-D3(BJ) saddle search and vibrations, in the DFT code, 2 runs (21 atoms): 48 to 247 s each on 8 vCPUs (AMD EPYC).", "ωB97M-V saddle search, relaxations and vibrations, in the DFT code, 2 runs (21 atoms): 37 to 358 s each on 16 vCPUs (AMD EPYC).", "a PBE0-D3(BJ) saddle search, with no result as it stopped with an error, 2 runs: 276 to 285 s each on 8 vCPUs (AMD EPYC).", "a PBE0-D3(BJ) saddle search, with no result as it stopped with an error, 2 runs: 186 to 188 s each on 16 vCPUs (AMD EPYC)."]}